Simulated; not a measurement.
{"formula": "Hf(SO4)2", "space_group": "Pnma", "property": "refractive index and optical absorption", "method": {"name": "r²SCAN by independent particles, moved to HSE06's gap, without excitons, local fields, phonons or spin–orbit coupling", "program": "dft", "known_error": "In our tests on 54 crystals with direct gaps over 1.2 eV, it missed the refractive index measured below the gap by 3% on average, while Abbe numbers were about a quarter too high, and absorption near the edge was often only half the measured."}, "notes": ["The onsets share the error of HSE06's gap. In our tests on 19 crystals other than halides to which it gave over 6 eV, HSE06 missed the measured gap, mostly an edge of absorption, by 0.65 eV on average, and was usually too narrow.", "The remaining notes are on the crystal's structure and ground state.", "The gap in r²SCAN is typically 20 to 30% too narrow, by our tests."], "structure": {"cell": {"a": 8.594, "b": 5.447, "c": 10.913}, "sites": [["Hf", "4c", 0.2448, 0.25, 0.1036], ["S", "4c", 0.1467, 0.25, 0.4072], ["S", "4c", 0.4986, 0.25, 0.6554], ["O", "4c", 0.07, 0.25, 0.9677], ["O", "4c", 0.1077, 0.25, 0.746], ["O", "4c", 0.2612, 0.25, 0.307], ["O", "4c", 0.4869, 0.25, 0.1428], ["O", "8d", 0.1057, 0.5327, 0.1621], ["O", "8d", 0.1674, 0.0287, 0.4825]], "relaxed_in": "r²SCAN", "starting_structure": "a calculated one from the Materials Cloud three-dimensional crystals database, as copied in the data set Massive Atomic Diversity"}, "values": {"refractive_index_at_long_wavelengths": 1.75, "electronic_permittivity": 3.08, "refractive_index_at_589_nm": 1.77, "refractive_index_at_589_nm_by_polarisation": {"along a": 1.78, "along b": 1.77, "along c": 1.76}, "birefringence_at_long_wavelengths": 0.015, "birefringence_at_589_nm": 0.017, "abbe_number": 57, "onset_of_direct_absorption_at_1_per_μm_eV": 6.29, "onset_above_band_gap_eV": 0.06, "onset_of_direct_absorption_at_10_per_μm_eV": 6.6, "direct_absorption_at_589_nm_per_μm": 0, "efficiency_of_an_ideal_solar_cell_0.5_μm_thick_by_direct_absorption_percent": 0.0}, "ground_state": {"method": "r²SCAN", "program": "dft", "energy_above_hull_meV_per_atom": 0, "magnetic_order": "none"}, "notes_on_the_results": {"notes": ["Every transition is moved up by 1.25 eV, which makes the least direct gap 6.24 eV, as in HSE06. That is also its band gap.", "The transition across r²SCAN's least direct gap, at Γ, is forbidden or nearly so: its Kane energy 2|p|²/m is under 0.01 eV. The first transition at that point whose mean Kane energy is 1 eV or more lies 0.82 eV higher.", "Some polarisation reaches 1 per μm at 6.27 eV, and at 6.44 eV all of them do, a spread of 0.17 eV. By axis, it is first reached at 6.36 eV along a, 6.27 eV along b and 6.44 eV along c.", "Up to 13 eV, the mean ε₂, smoothed, has peaks of 2.7 at 7.4 eV, 2.1 at 8.9 eV, 3.3 at 11.4 eV and 3.3 at 12.1 eV."]}, "run_times": {"this_property": ["HSE06 single point with band energies (44 atoms, 18 k-points, bands at 7 k-points): 69 s on 16 vCPUs (AMD EPYC).", "r²SCAN single point with independent-particle optics (44 atoms, 36 k-points, 137 empty bands): 18 min on 4 vCPUs (AMD EPYC).", "r²SCAN single point with independent-particle optics (44 atoms, 36 k-points, 1 k-point for the optics, 96 empty bands): 22 s on 16 vCPUs (AMD EPYC).", "Together these used 98 vCPU-minutes."]}}